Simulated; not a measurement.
{"formula": "Ca2AgAl", "space_group": "P2_1/m", "property": "optical response and colour of a metal", "method": {"name": "r²SCAN", "program": "dft", "known_error": "In our tests on 21 metals, its reflectance near 633 nm missed the measured one by 4 percentage points in the median, but by 19 to 28 in copper, TiN and AuAl₂, and in an earlier test by 38 in VN."}, "notes": ["The spectrum is that of independent particles, without local fields or spin–orbit coupling. The free electrons' damping isn't calculated, but taken as 0.1 eV. The transitions between bands are smeared by 0.1 eV, and their lifetimes, which would smooth peaks and dips, are left out.", "A reflectance is a flat surface's at normal incidence, and the colour is that of its mirror reflection in daylight. They and ε are means over polarisations. The film is free-standing and has that mean ε, and the sunlight is AM1.5G. The sphere is far smaller than the wavelength, and a value for a range is a mean over photon energy.", "r²SCAN puts the filled d bands of Ag too high, so any transitions from them begin too low, in a true metal by some tenths of an eV.", "The lowest plasmon is taken as the first energy at which ε₁ rises through zero with an ε₂ under 2, or under 5 if that zero is sharp. The strongest peak of energy loss can lie far higher."], "structure": {"cell": {"a": 6.013, "b": 4.425, "c": 8.8, "beta": 107.61}, "sites": [["Ca", "2e", 0.2125, 0.25, 0.4257], ["Ca", "2e", 0.7185, 0.25, 0.9308], ["Ag", "2e", 0.1608, 0.25, 0.7812], ["Al", "2e", 0.651, 0.25, 0.2828]], "relaxed_in": "r²SCAN", "starting_structure": "a calculated one from the Alexandria database"}, "values": {"unscreened_plasma_energy_of_free_electrons_eV": 3.85, "least_unscreened_plasma_energy_over_polarisations_eV": 2.4, "polarisation_of_plasmon_and_onset": "in the direction in which the crystal conducts best", "lowest_plasmon_eV": 3.78, "interband_onset_eV": null, "width_of_clear_window_above_plasmon_eV": 0.0, "reflectance_percent": {"450 nm": 63, "550 nm": 70, "633 nm": 72, "650 nm": 73}, "permittivity_at_633_nm": {"ε1": -10, "ε2": 9.6}, "interband_ε2": {"0.5 eV": 78, "0.75 eV": 57, "1 eV": 33, "1.25 eV": 19, "1.5 eV": 16, "2 eV": 9.1, "3 eV": 3.4, "5 eV": 3.4}, "plasmonic_quality_−ε1/ε2_at_633_nm": 1.1, "colour_CIELAB": {"L*": 87, "a*": -1, "b*": 5, "C*": 5}, "sunlight_absorbed_by_an_opaque_piece_percent": 28, "daylight_through_a_10_nm_film_percent": 43, "width_of_hyperbolic_range_eV": 0.0, "absorption_of_a_small_sphere_in_water_um2_per_um3": {"400 to 700 nm": 43, "700 to 1350 nm": 4.3}, "mean_interband_ε2_from_800_to_2500_nm": 38}, "ground_state": {"method": "r²SCAN", "program": "dft", "energy_above_hull_meV_per_atom": 60, "magnetic_order": "none"}, "notes_on_the_results": {"notes": ["The free electrons' plasma energy is 3.85 eV (5.6 along b, 2.8 nearly perpendicular to the bc plane and 2.4 at 8° from c). The plasmon is given for light polarised in the direction in which the crystal conducts best. With the transitions between bands, the lowest plasmon lies at 3.78 eV, where that polarisation's ε₁ rises through zero and ε₂, with the free electrons' part, is 1.9.", "Up to 8 eV, the mean ε₂ of the transitions between bands has a local peak of 4.8 at 5.6 eV. For light polarised in the direction in which the crystal conducts best, the ε₂ of the transitions between bands is already over 1 at 0.3 eV, the lowest energy that is looked at, so no onset is given. It is over 1 at the plasmon, so no clear window, in which it would stay under 1, opens there.", "At 633 nm, by axis, ε is −13 + 5.5i along b, −11 + 17i at 18° from a and −7.8 + 6.2i at 36° from c. Depending on the polarisation, the reflectance runs from 66 to 82%, a contrast of 16 points.", "Between 0.5 and 5 eV, a small sphere of it in water absorbs with its most prominent peak at 3.44 eV, where its cross-section for each volume is 108 μm² per μm³ and ε is −4.0 + 2.4i for the polarisation that absorbs most. The sphere's plasmon needs ε₁ near −3.5 and a small ε₂.", "From 3.69 eV to 4.77 eV, ε₁ is negative for one polarisation and positive for another, and that is the widest of several such stretches. But to count as hyperbolic it has to be larger in size than ε₂ in both, and no such range is 0.05 eV wide. Within that stretch it comes nearest at 4.08 eV, where ε is −1.3 + 1.9i at 20° from a and 1.7 + 3.1i at 37° from c."]}, "run_times": {"this_property": ["r²SCAN single point with independent-particle optics (8 atoms, 270 k-points, 135-point k-mesh for the optics, 126 bands, k·p interpolation between the k-points): 1.7 min on 4 vCPUs (Intel Xeon)."]}}